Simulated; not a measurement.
{"formula": "BaB6", "space_group": "Pm-3m", "property": "an insulator's gap by self-consistent GW, the same whatever the starting functional", "method": {"name": "QSGW, starting from the crystal as relaxed in HSE06", "program": "VASP 6.6.1; our DFT code", "as_run": ["QSGW, by VASP on top of our DFT code's G₀W₀, on the structure that HSE06 relaxed in our DFT code, without spin–orbit coupling or phonons. Starting from HSE06, the levels and orbitals are iterated in both G and the screening."], "by_quantity": ["band gap, least direct gap: QSGW"], "in_general": "Quasiparticle self-consistent GW iterates the levels and orbitals until they reproduce themselves, so it doesn't depend on the starting functional. Its screening lacks the attraction between electrons and holes and is too weak, so its gaps were 0.55 eV wider than measured ones on average over 154 crystals (Großmann and colleagues, 2025). Spin–orbit coupling and phonons, which both narrow gaps, are left out. Our DFT code calculates the first step and VASP the further cycles. Our own scripts extrapolate the first step in plane waves and k-points, add the cycles' change, corrected for their coarse mesh, and interpolate onto denser bands."}, "values": {"band_gap_by_QSGW_in_eV": 0.84, "least_direct_gap_by_QSGW_in_eV": 0.84}, "structure": {"cell": {"a": 4.256}, "sites": [["Ba", "1a", 0, 0, 0], ["B", "6f", 0.206, 0.5, 0.5]], "relaxed_in": "HSE06", "starting_structure": "a measured one from the Crystallography Open Database"}, "notes_on_the_results": {"notes": ["QSGW, by VASP on top of our DFT code's G₀W₀, on the structure that HSE06 relaxed in our DFT code, without spin–orbit coupling or phonons. Starting from HSE06, the levels and orbitals are iterated in both G and the screening.", "Band gap by QSGW: 0.84 eV, direct, at X.", "Between the two edge states HSE06 gives a gap of 0.40 eV, one step of GW from it gives 0.75 and QSGW gives 0.84."], "on_the_method": {"caveats": ["The numerical error is about ±0.08 eV, its largest part from the first step's extrapolations."], "uncertainty_of_the_calculation": {"band gap": "0.08 eV"}}}, "run_times": {"this_calculation": ["Our DFT code, G₀W₀@HSE06 quasiparticle energies with their ground state, 3 runs (7 atoms, 189 bands, 100 eV screening cutoff): from 30 s (2×2×2 k-mesh) to 8.1 min (256 k-points) on 4 vCPUs (Intel Xeon), summing to 11 min.", "Our DFT code, G₀W₀@HSE06 quasiparticle energies with their ground state, 3 runs (7 atoms, 2×2×2 k-mesh): from 27 s (385 bands, 165 eV screening cutoff) to 4.2 min (748 bands, 260 eV screening cutoff) on 16 vCPUs, summing to 7.7 min.", "Our DFT code, HSE06 ground state for G₀W₀, with its SCF unconverged (7 atoms, 2×2×2 k-mesh): 9 s on 4 vCPUs (Intel Xeon).", "Our DFT code, HSE06 ground state for G₀W₀, with its SCF unconverged, 3 runs (7 atoms, 2×2×2 k-mesh): 6 to 21 s each on 16 vCPUs, summing to 35 s.", "Our DFT code, r²SCAN single point with band energies (7 atoms, 9×9×9 k-mesh, bands at 19 k-points): 3 s on 4 vCPUs (Intel Xeon)."]}}